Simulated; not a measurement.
{"formula": "Sc4P3Te", "space_group": "P6_3/mmc", "property": "plasma frequency and Fermi velocity", "method": {"name": "r²SCAN", "program": "The DFT code and BoltzTraP2 26.3.1", "known_error": "In our tests on 28 metals, its plasma frequencies missed the measured ones by 13% in the median and were mostly too high, most of all in the magnets Fe and FeSn, at 1.7 and 2.6 times the measured."}, "notes": ["BoltzTraP2 interpolated the bands from 456 irreducible k-points. The sums over the Fermi surface are at 300 K, without spin–orbit coupling. The plasma frequency is Drude's, unscreened. All electrons are taken to have one mean free path λ, which isn't calculated. Correlations that make electrons heavier are left out."], "values": {"plasma_frequency_eV": 2.68, "rms_fermi_velocity_1e5_m_per_s": 5.34, "resistivity_times_mean_free_path_1e-16_ohm_m2": 36.6, "lowest_plasma_frequency_eV": 0.4, "highest_plasma_frequency_eV": 3.28, "resistivity_times_mean_free_path_along_best_axis_1e-16_ohm_m2": 24.6, "resistivity_times_mean_free_path_along_worst_axis_1e-16_ohm_m2": null}, "structure": {"cell": {"a": 3.845, "c": 25.318}, "sites": [["Sc", "4e", 0, 0, 0.1721], ["Sc", "4f", "1/3", "2/3", 0.0574], ["P", "2a", 0, 0, 0], ["P", "4f", "1/3", "2/3", 0.6191], ["Te", "2c", "1/3", "2/3", 0.25]], "relaxed_in": "r²SCAN", "starting_structure": "a calculated one from the Alexandria database"}, "ground_state": {"method": "r²SCAN", "program": "dft", "energy_above_hull_meV_per_atom": 1, "magnetic_order": "none"}, "notes_on_the_results": {"notes": ["The plasma frequency is 3.28 eV in the ab plane and 0.40 along c, with a root mean square of 2.68. On their own k-mesh, these sums have 0.20 states per eV and atom at the Fermi level.", "The resistivity times λ is 24.6 × 10⁻¹⁶ Ω m² in the ab plane and 1600 along c, with a harmonic mean of 36.6. A product of over 999 isn't given as a value, since it is only rough, and the k-mesh's noise can make it far too low."]}, "run_times": {"this_property": ["r²SCAN single point with band energies, 7 runs (16 atoms, 200 k-points): from 10 s (bands at 38 k-points) to 28 s (bands at 456 k-points) on 16 vCPUs (AMD EPYC), summing to 2.4 min.", "BoltzTraP2, band interpolation and Boltzmann transport, 4 runs (16 atoms, 6 bands): from 5 s (38 irreducible k-points) to 7 s (456 irreducible k-points) on 4 vCPUs (AMD EPYC), summing to 24 s.", "Together these used 40 vCPU-minutes."]}}